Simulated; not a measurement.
{"series": "RhCl(CO)2* + Al* → Rh(CO)2* + AlCl* on Rh(211)", "what_changes": "the layer that covers the face", "about": "These values are gathered from the members' own records, and the series may have further members that aren't given here. A pair of members is compared in the methods that have both. The methods disagree on it if two put it in opposite orders, each by more than any stated margin, and it's otherwise too close to tell if one is within that margin. Signs are counted likewise. A percentage is null where the mean size is within the margin. Agreement between methods doesn't show that they're right.", "quantities": [{"quantity": "the top above the reactants, in eV", "methods_and_checks": ["Plane-wave PAW DFT. rev-vdW-DF2 made the structures and vibrations, from starts that learned potentials proposed, and r²SCAN+rVV10, optB88-vdW and RPBE are single points on those structures. optB88-vdW is close kin to rev-vdW-DF2, so their agreement shows little. RPBE has no dispersion, so it binds large fragments too weakly, to the slab and to each other. A star marks what is adsorbed. Energies are electronic, with no zero-point energy unless they say so. PET-MAD ran with D3 dispersion. A covered cell keeps its whole layer, and no barrier to getting through that is counted. Against 15 barriers of small molecules on Ru, Rh, Ir and NiAl, derived from measurements (three are those of functionals that match molecular beams, one of them RPBE), the mean absolute error was 0.41 eV (46% of the mean size) in rev-vdW-DF2, 0.50 (55%) in r²SCAN+rVV10, 0.35 (39%) in optB88-vdW and 0.16 (18%) in RPBE. On average rev-vdW-DF2 put the 7 from the gas 0.56 eV (77%) too low, the 5 splittings on the surface 0.29 eV (31%) too low and the 3 recombinations 0.28 eV (22%) too high. In rev-vdW-DF2, 29 differences between them of over 0.2 eV (0.87 on average) were 58% off, and 86% had the right sign. So rev-vdW-DF2 missed our pass mark (0.2 eV and 25%, with differences under 50% off and 85% right in sign). RPBE met it. Trends between faces are barely tested. No measured case had a halogen, a precursor or a large ligand, or was on Mo or a silicide. That check is of clean faces. Among spectators only two values were checked, water's binding among O on Ru and CO's barrier to burning among O on Rh (with 0.44 of a layer, against the measured 0.5), and the mean absolute error was 0.18 eV (20% of the mean size) in rev-vdW-DF2, 0.33 (37%) in r²SCAN+rVV10, 0.18 (21%) in optB88-vdW and 0.27 (30%) in RPBE. These are too few for a pass."], "members": [{"member": "none", "rev-vdW-DF2": 0.28, "r²SCAN+rVV10": 0.38, "optB88-vdW": 0.19, "RPBE": 0.14}, {"member": "Al*, 6 in the cell, or 5.6 a nm²", "note": "Its own record lists doubts.", "rev-vdW-DF2": 0.18, "r²SCAN+rVV10": 0.31, "optB88-vdW": 0.19, "RPBE": 0.2}], "agreement": {"margin": 0.05, "all methods but RPBE": {"on_each_member's_sign": {"agree": 2, "disagree": 0}, "on_each_pair's_order": {"agree": 0, "disagree": 0, "too_close_to_tell": 1}}, "all methods": {"on_each_member's_sign": {"agree": 2, "disagree": 0}, "on_each_pair's_order": {"agree": 0, "disagree": 1}}, "r²SCAN+rVV10 against rev-vdW-DF2": {"on_each_member's_sign": {"agree": 2, "disagree": 0}, "on_each_pair's_order": {"agree": 1, "disagree": 0}, "mean_difference": 0.115, "mean_absolute_difference_as_percent_of_the_mean_size": 50.0, "mean_absolute_difference_in_changes_between_members_as_percent_of_their_mean_size": 30.0}, "optB88-vdW against rev-vdW-DF2": {"on_each_member's_sign": {"agree": 2, "disagree": 0}, "on_each_pair's_order": {"agree": 0, "disagree": 0, "too_close_to_tell": 1}, "mean_difference": -0.04, "mean_absolute_difference_as_percent_of_the_mean_size": 21.7, "mean_absolute_difference_in_changes_between_members_as_percent_of_their_mean_size": 100.0}, "RPBE against rev-vdW-DF2": {"on_each_member's_sign": {"agree": 2, "disagree": 0}, "on_each_pair's_order": {"agree": 0, "disagree": 1}, "mean_difference": -0.06, "mean_absolute_difference_as_percent_of_the_mean_size": 34.8, "mean_absolute_difference_in_changes_between_members_as_percent_of_their_mean_size": 160.0}}}]}